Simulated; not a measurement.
{"defect": "La in place of Hf", "place": "8.0 Å from the electrode's outer plane at interface 1, in the monoclinic HfO₂", "stack": "monoclinic HfO₂(010) between Mo(110) electrodes", "series": ["La in place of the oxide's cation, in a stack of monoclinic HfO₂(010) between Mo(110) electrodes, by its depth"], "model": "The clean cell has 243 atoms and an area of 107 Å², with sides of 10.6 and 10.2 Å. It repeats the electrode and the oxide with no vacuum, so it's a shorted capacitor with two interfaces, whose outer planes of metal are 21.0 Å apart. The electrode is 5 atomic planes of bcc Mo(110). It's strained by +2.5% and −1.0% in the plane, to fit the oxide, which has r²SCAN's lattice. The oxide has its exact formula, with no further oxygen for the electrode. From interface 1 to 2, its planes of 8 cations have 8, 16, 16, 16, 16, 16, 16 and 8 O atoms before, between and after them. The learned potential PET-MAD annealed its faces from 2200 K, with springs that kept the electrode whole and the layers from mixing. r²SCAN took the lowest of 3 such stacks, tried 14 local disturbances on it (none of the last round lowered it by over 0.06 eV), and relaxed its atoms and period. It is one model, and a real interface has many structures.", "method": "Plane-wave PAW DFT, with waves that fade out about a cutoff of 510 eV and end at 561, a shifted 2×2×1 k-mesh and 0.2 eV of Gaussian smearing, extrapolated to none. The meta-GGA r²SCAN and the screened hybrid HSE06 each relaxed all the atoms, and the meta-GGA LAK is a single point on r²SCAN's structures. Each functional's last run had a search for lower electronic states, and a free spin unless a note says otherwise. A hybrid gives the oxide the widest gap of these, and is the least suited to the metal. The learned potential PET-MAD relaxed 13 starts at this site. r²SCAN relaxed 3 of the resulting forms, and then the lowest with its ions moved as for a higher and a lower charge. HSE06 began from r²SCAN's lowest, from any near rival of another charge, and with those moves if a level lay near the Fermi level. Before r²SCAN's lowest form was chosen, another learned potential relaxed 64 distortions of the best so far, which gave no new form to try. The lattice is the clean stack's. Every formation energy includes r²SCAN's step to a 4×4×1 mesh, which is +0.01 eV. The oxide's band edges are its bulk's in the same functional, lined up by the potential at its inner atoms. The cell is neutral, so any charge on the defect comes from the electrodes, whose Fermi level sets it. Every value is for this cell's 9.4 × 10¹³ defects per cm², with no correction to a lone defect. Inside the oxide that density favours smaller charges, lowers a positive defect's levels and raises a negative one's. No value has vibrations or temperature.", "known_errors": "Against 10 measured barriers for electrons, in stacks with stoichiometric interfaces, HSE06 was 1.34 eV off on average (42% of their size), mostly too low. That failed our check, as it did no better between like cases than predicting no change. Against 8 measured barriers for electrons, in stacks with oxidised interfaces, HSE06 was 0.80 eV off on average (25% of their size), mostly too low. That failed our check, as it did no better between like cases than predicting no change. A defect's shift of the barrier had the measured sign in 9 of 9 cases in HSE06, as a median over sites, though 7 of those medians were under 0.1 eV. No formation energy or size of a shift was checked. Where this model's barriers differ from a real gate's, a defect inside the oxide can take another charge there, and its energy differs by about its charge times that. In r²SCAN, doubling the cell's area (at one k-point) lowered the formation energies of charged defects inside the oxide by 0.07 to 0.21 eV in HfO₂ (four cases, averaging 3.5% of their mean size) and by 0.4 to 0.5 eV in SiO₂ (three, 23%). It moved two in amorphous Al₂O₃ by −0.1 and +0.7 eV, the second of which had rebuilt the small cell's glass, and two at an interface by up to 0.06 eV. A harder search, from other random starts, agreed within 0.02 eV in 22 of 23 sampled cases, and lowered one O vacancy in a glass by 1.4 eV (23%). Both used only PET-MAD. Further starts from another learned potential lowered 5 of 50 cases by over 0.1 eV, by a median of 0.4 eV (19%) and up to 4.8, and the method says whether this case had those. No search annealed, so a lower form can still be missed, above all in a glass.", "conventions": "A formation energy exchanges atoms with double hcp La and hcp Hf. A solid element has its r²SCAN structure and no spin, and a hybrid's energy for a metal is a doubtful zero. Edges and peaks count from the Fermi level, and the near atoms' places from the defect, with z rising through the oxide from interface 1 to 2. The barrier runs from the Fermi level to the oxide's conduction edge, and HSE06's is for its own relaxed stack. The bands' shift fades towards a far electrode because the two are shorted. A peak is one in the density of Kohn–Sham states on the oxide's atoms near the defect, between −5 and +2.8 eV, and isn't a charge transition level. An orbital of both spins that lay wholly on those atoms would count as two states. The defect's charge state counts from the clean site, and is inferred from the count of electrons, the spin and the electrode's gain of Bader electrons, where those agree. Other charge states are given if they were found within 0.7 eV in r²SCAN, or 0.35 in HSE06. The electrode's gain is a tenth to four fifths of the charge, since the oxide's polarisation offsets part of it, and its outer layer can take part.", "the_site_in_the_clean_stack_in_r²SCAN": [{"atom": "Hf138", "bonds_angstrom": ["O 2.04", "O 2.05", "O 2.16", "O 2.16", "O 2.17", "O 2.22", "O 2.23"], "bader_charge": 2.73}], "formation_energy_eV": {"HSE06": 0.9, "LAK": 1.32, "r²SCAN": 0.94}, "inferred_charge_state": {"HSE06": "−1", "LAK": "−1", "r²SCAN": "−1"}, "electron_barrier_of_the_clean_interface_eV": {"HSE06": 1.46, "LAK": 1.26, "r²SCAN": 1.12}, "agreement_of_the_functionals": {"formation_energy": "the same sign in all, with a spread of 0.42 eV, or 40% of its mean size"}, "relaxed_structure": {"HSE06": {"bonds_angstrom": {"La244": {"O130": 2.22, "O154": 2.28, "O126": 2.36, "O142": 2.41, "O144": 2.42, "O122": 2.42, "O148": 2.43}}, "largest_move_of_a_host_atom_angstrom": {"within 5 Å": 0.32, "beyond": 0.12}, "near_atoms_angstrom": {"La244": [0.0, 0.0, 0.0], "O130": [0.05, 2.05, -0.87], "O154": [-0.83, 1.01, 1.86], "O126": [-1.37, -1.07, -1.59], "O142": [2.03, 1.09, 0.73], "O144": [-1.46, -1.5, 1.2], "O122": [1.48, -1.03, -1.62], "O148": [1.41, -1.48, 1.31], "Hf134": [1.87, 2.82, -0.32], "Hf159": [-2.59, 0.0, 2.29], "Hf112": [0.0, -2.38, -2.55], "Hf132": [2.66, -2.29, -0.33], "Hf160": [0.01, -2.28, 2.69], "O128": [0.86, -3.3, -0.94], "Hf158": [2.74, -0.01, 2.26], "Hf133": [-2.67, -2.31, -0.36], "O143": [-3.41, 0.99, 0.69]}}, "r²SCAN": {"bonds_angstrom": {"La244": {"O130": 2.23, "O154": 2.28, "O126": 2.35, "O122": 2.42, "O144": 2.42, "O142": 2.43, "O148": 2.44}}, "largest_move_of_a_host_atom_angstrom": {"within 5 Å": 0.37, "beyond": 0.09}}}, "electrons": {"HSE06": {"oxide_edges_nearest_the_defect_in_the_clean_stack_eV": {"valence": -4.21, "conduction": 1.47}, "those_edges_as_the_layer_of_defects_shifts_them_eV": {"valence": -3.92, "conduction": 1.76}, "peaks_that_it_adds_in_that_gap": "none found", "bader_electrons_gained_by_the_electrode": -0.26, "bader_charges": {"La244": 2.18, "O130": -1.35, "O154": -1.34, "O126": -1.4, "O142": -1.35, "O144": -1.4, "O122": -1.39}, "their_changes_from_the_clean_stack": {"O130": 0.01, "O154": 0.02, "O126": 0.02, "O142": 0.01, "O144": 0.01, "O122": 0.02}, "spin_on_the_near_atoms_muB": 0.0, "shift_of_the_oxide's_bands_eV_by_distance_from_that_interface": {"4 Å": 0.1, "7 Å": 0.25, "11 Å": 0.3, "14 Å": 0.2, "17 Å": 0.09}}, "LAK": {"oxide_edges_nearest_the_defect_in_the_clean_stack_eV": {"valence": -3.54, "conduction": 1.27}, "those_edges_as_the_layer_of_defects_shifts_them_eV": {"valence": -3.24, "conduction": 1.56}, "peaks_that_it_adds_in_that_gap": "none found", "bader_electrons_gained_by_the_electrode": -0.26, "bader_charges": {"La244": 2.17, "O130": -1.35, "O154": -1.34, "O126": -1.4, "O122": -1.39, "O144": -1.4, "O142": -1.35}, "their_changes_from_the_clean_stack": {"O130": 0.01, "O154": 0.02, "O126": 0.02, "O122": 0.02, "O144": 0.01, "O142": 0.01}, "spin_on_the_near_atoms_muB": 0.0, "shift_of_the_oxide's_bands_eV_by_distance_from_that_interface": {"4 Å": 0.11, "7 Å": 0.27, "11 Å": 0.31, "14 Å": 0.21, "17 Å": 0.1}}, "r²SCAN": {"oxide_edges_nearest_the_defect_in_the_clean_stack_eV": {"valence": -3.46, "conduction": 1.13}, "those_edges_as_the_layer_of_defects_shifts_them_eV": {"valence": -3.18, "conduction": 1.4}, "peaks_that_it_adds_in_that_gap": "none found", "bader_electrons_gained_by_the_electrode": -0.23, "bader_charges": {"La244": 2.14, "O130": -1.33, "O154": -1.32, "O126": -1.37, "O122": -1.37, "O144": -1.38, "O142": -1.33}, "their_changes_from_the_clean_stack": {"O130": 0.01, "O154": 0.02, "O126": 0.02, "O122": 0.02, "O144": 0.01, "O142": 0.01}, "spin_on_the_near_atoms_muB": 0.0, "shift_of_the_oxide's_bands_eV_by_distance_from_that_interface": {"4 Å": 0.11, "7 Å": 0.26, "11 Å": 0.3, "14 Å": 0.2, "17 Å": 0.09}}}, "run_times": ["search of the defect's forms with the learned potential PET-MAD (243 atoms): 84 s on 16 vCPUs (Intel Xeon).", "relaxation with r²SCAN (243 atoms): 127 s on 16 vCPUs (AMD EPYC).", "single point with r²SCAN, 4 runs (243 atoms): 264 to 937 s each on 32 vCPUs (AMD EPYC, Intel Xeon).", "relaxation with r²SCAN, 5 runs (243 atoms): 412 to 1,372 s each on 32 vCPUs (AMD EPYC, AMD EPYC 9755, Intel Xeon).", "relaxations with a learned potential, and not DFT (243 atoms): 13 s on one shared H100.", "single point with HSE06, 2 runs (243 atoms): 216 to 222 s each on one H200.", "relaxation with HSE06 (243 atoms): 44 s on one H100.", "relaxation with HSE06 (243 atoms): 1,547 s on 60 vCPUs (AMD EPYC).", "run in the DFT code that needed a larger machine (243 atoms): 4,086 s on 60 vCPUs (AMD EPYC).", "single point with HSE06 (243 atoms): 275 s on one H100.", "single point with LAK, 2 runs (243 atoms): 887 to 1,261 s each on 32 vCPUs (AMD EPYC)."]}